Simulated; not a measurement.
{"formula": "CaCo3As2", "space_group": "C2/m", "property": "magnetic ground state among collinear orders", "method": {"name": "r²SCAN", "program": "dft", "known_error": "On metals of V to Ni other than oxides and halides in our tests, it told rightly whether a magnet has a net moment or is an antiferromagnet in 82 of 96, made strong magnets' net moments 14% too large on average, and gave moments to 13 of 22 that have no magnetic order. Its competing phases and elements may have used any of our builds. Put on one zero, their energies agreed within 0.13 meV per atom in nine of ten, but about one magnetic run in fifty ended in another state."}, "notes": ["The moments are spins alone, and a site's is that within a sphere whose radius is about 0.4 of its atom's shortest bond.", "A label such as Co1 counts that element's sites, in the structure's order.", "Moments that are too large can reverse the polarisation's sign, as they do in iron.", "r²SCAN puts the magnetic metals Cr, Fe and Co too low in energy beside many of their compounds, so one that has been made can seem unstable, most of all where that element is among its competing phases.", "In our tests r²SCAN made most magnetic metals' net moments too large, a few by over half. A weak moment can be several times too large, and even a large one may not be real."], "caution": "Some of these results are doubtful; see the notes after them.", "values": {"magnetic_order": "ferromagnetic", "kind_of_order_is_decided_in_this_method": false, "net_moment_μB_per_formula_unit": 4.63, "magnetisation_T": 0.58, "site_moments_μB": {"Co1": 1.51, "Co2": 1.8, "Co3": 1.47}, "spin_polarisation_at_fermi_level_percent": -11, "list_of_orders": [{"order": "parallel spins", "energy_meV_per_magnetic_atom": 0}, {"order": "spins opposed in none of the Co1–Co1 pairs at 2.40 Å, none of the Co2–Co2 pairs at 2.40 Å, none of the Co2–Co3 pairs at 2.49 Å and all of the Co1–Co1 pairs at 5.29 Å", "energy_meV_per_magnetic_atom": 4.3}, {"order": "spins opposed in none of the Co1–Co1 pairs at 2.40 Å, none of the Co2–Co2 pairs at 2.40 Å, all of the Co2–Co3 pairs at 2.49 Å and none of the Co1–Co1 pairs at 5.29 Å", "energy_meV_per_magnetic_atom": 20}, {"order": "spins opposed in all of the Co1–Co1 pairs at 2.40 Å, none of the Co2–Co2 pairs at 2.40 Å, none of the Co2–Co3 pairs at 2.49 Å and none of the Co1–Co1 pairs at 5.29 Å", "energy_meV_per_magnetic_atom": 78}]}, "structure": {"cell": {"a": 14.746, "b": 3.86, "c": 7.273, "beta": 115.32}, "sites": [["Ca", "4i", 0.1464, 0, 0.0619], ["Co", "4i", 0.0429, 0, 0.392], ["Co", "4i", 0.3034, 0, 0.5367], ["Co", "4i", 0.4142, 0, 0.3577], ["As", "4i", 0.1904, 0, 0.6969], ["As", "4i", 0.4759, 0, 0.7988]], "relaxed_in": "r²SCAN", "starting_structure": "a calculated one from the Alexandria database"}, "ground_state": {"method": "r²SCAN", "program": "dft", "energy_above_hull_meV_per_atom": 82}, "notes_on_the_results": {"notes": ["By their coarse meshes of k-points, the list's energies can be several meV off.", "The polarisation is averaged over about 0.1 eV, and is negative since it favours the minority spin.", "The magnetic order is undecided, since the lowest states are too close to rank with confidence. One of them has opposed spins and no net moment, and the values are for another.", "This is the lowest state found from 43 collinear starts. The list's distances and energies, per Co, are from rougher runs with fewer k-points, on the structure relaxed from parallel spins. With the two compared states relaxed and with the full k-points, the best other state lies 3.6 meV per Co higher. The list leaves out further states, from +30 up."]}}